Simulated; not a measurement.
{"step": "Ti(NH2)Cl3* → Ti(HCl)(NH)Cl2*", "face": "TiN(100)", "about": "Part of a network of reactions for the thermal atomic layer deposition of TiN on itself. The slab was cut from the crystal at rev-vdW-DF2's lattice (a = 4.230 Å), and is 6.4 Å thick, with its lowest 50% of atoms held and N and Ti outermost. In rev-vdW-DF2 it had the lowest surface energy of 6 endings with the film's own formula, of 6 low-index faces that aren't polar, each in its smallest cell. In rev-vdW-DF2's tests of this slab with Cl, CO and an adatom, a finer k-mesh than the energies' moved an energy of adsorption by up to 0.03 eV (1.4%), a wider cell (where the site was the same) by 0.010 eV (0.5%), and more held layers by 0.12 eV (6.2%), where the percentages are of those energies' mean size. Its low work function can bring the program's warning of density in the vacuum, but 7.5 Å more vacuum moved the energies of NH₃, NH₂ and Br by under 0.001 eV (0.1% of their binding). Vibrations are taken on a rigid slab, so by the reduced mass the stretch of a bond to one of its N, other than H's, can be a quarter or more too low.", "method": "Plane-wave PAW DFT in our DFT code. rev-vdW-DF2 made the structures and vibrations, from starts that learned potentials proposed, and r²SCAN+rVV10, optB88-vdW and RPBE are single points on those structures. optB88-vdW is close kin to rev-vdW-DF2, so their agreement shows little, and RPBE has no dispersion, so it binds large fragments too weakly. A star marks what is adsorbed. Each fragment is alone in its cell on a clean face, where a film that grows is crowded and rough. Energies are electronic, with no zero-point energy unless they say so. The slab is Ti48N48, with its lowest 48 atoms held, in a cell of 1.07 nm² by 25 Å, with a dipole correction. Its k-mesh is 2×2 shifted for structures and 3×3 for energies, which are extrapolated from a Gaussian smearing of 0.2 eV. Each energy had a search for lower electronic states. rev-vdW-DF2's also tested for a magnet, and the other methods have spin only where it found one. Wavenumbers are with the slab held still, so by the reduced mass the stretch of a bond to one of its atoms is too low, by up to about half where that atom is much the lighter. Reactants and products are each at their lowest found, and apart, from runs that aren't among those timed here. Atoms count as bonded within 1.22 times the sum of their covalent radii plus 0.1 Å, and hollows of different stacking aren't told apart.", "search": "The learned potential PET-MAD began 18 scans and 40 guesses with the bonds half made, and refined the lowest, which it also tried at 24 other places. Another learned potential climbed from 32 copies of the lowest tops. DFT tried 1 of the lowest paths, and a lower one may exist. Moves between sites and conformers are taken to be faster than the step. One calculator jumped between all these structures, which is the likely cause of any warning on its trajectory's energy.", "known_errors": ["Against 15 barriers of small molecules on Ru, Rh, Ir and NiAl, derived from measurements (three are those of functionals that match molecular beams, one of them RPBE), the mean absolute error was 0.41 eV (46% of the mean size) in rev-vdW-DF2, 0.50 (55%) in r²SCAN+rVV10, 0.35 (39%) in optB88-vdW and 0.16 (18%) in RPBE. On average rev-vdW-DF2 put the 7 from the gas 0.56 eV (77%) too low, the 5 splittings on the surface 0.29 eV (31%) too low and the 3 recombinations 0.28 eV (22%) too high. In rev-vdW-DF2, 29 differences between them of over 0.2 eV (0.87 on average) were 58% off, and 86% had the right sign. So rev-vdW-DF2 missed our pass mark (0.2 eV and 25%, with differences under 50% off and 85% right in sign). RPBE met it. Trends between faces are barely tested. No measured case had a halogen, a precursor or a large ligand, or was on Mo or a silicide.", "In all 26 whole reactions that were checked against tabulated enthalpies (of metal halides, carbonyls and RuO₄), all four methods put the way from the gaseous precursor to the film too far uphill, by a mean 1.6 to 1.9 eV a molecule (47% to 57% of the mean size). Their spread doesn't show this error, and how it's shared among the steps is unknown.", "A random 162 steps were searched again on PET-MAD alone, about three times as hard and from another seed. In rev-vdW-DF2 its top was over 0.1 eV lower (about 14% of a typical barrier) in 24, and that much higher in 11. Only 10 of the lower ones were converged saddles that lead to the products, and those were at most 0.5 eV lower.", "As a test of the program alone, VASP made r²SCAN+rVV10 single points on the same structures for 1099 steps of smaller fragments without spin. Its barriers differed from our DFT code's by a mean 0.004 eV (0.6% of their mean size), and by at most 0.03."], "outcome": "The top is a saddle that was converged on DFT's forces, with a negative curvature along its mode. DFT relaxations from its two sides gave the structures before and after it. Those could stop at 0.05 eV/Å, so either may be a shelf and no true minimum.", "top_above_the_reactants_eV": {"rev-vdW-DF2": 2.75, "r²SCAN+rVV10": 2.97, "optB88-vdW": 2.78, "RPBE": 2.36, "range": "0.61 eV, 22% of their mean size (0.22 eV without RPBE)"}, "reaction_energy_eV": {"rev-vdW-DF2": 2.42, "r²SCAN+rVV10": 2.62, "optB88-vdW": 2.46, "RPBE": 2.34, "range": "0.28 eV, 11% of their mean size (0.20 eV without RPBE)", "signs": "agree"}, "rates": {"about": "By transition-state theory, at kT/h over the highest in free energy of the top and the two sides, with no tunnelling, diffusion or count of equivalent paths. Where two fragments meet, a constant is per site, and is to be multiplied by both coverages. The adsorbate's atoms vibrate harmonically on a rigid slab, with imaginary modes and those under 50 cm⁻¹ raised to that, which understates the entropy of what is loosely bound.", "°C": [200, 300, 400], "forward": {"rev-vdW-DF2_zero_point_change_to_the_top_eV": -0.18, "rev-vdW-DF2_prefactor_over_the_top_at_300_°C_per_s": "6.2e+14", "log10_rate_constant_per_s": {"rev-vdW-DF2": [-12.7, -7.8, -4.3], "r²SCAN+rVV10": [-15.0, -9.7, -5.9], "optB88-vdW": [-13.1, -8.1, -4.6], "RPBE": [-9.3, -5.1, -2.1], "range": [5.7, 4.6, 3.8], "range_without_RPBE": [2.3, 1.9, 1.6]}}, "backward": {"rev-vdW-DF2_zero_point_change_to_the_top_eV": -0.01, "rev-vdW-DF2_prefactor_over_the_top_at_300_°C_per_s": "7.7e+13", "log10_rate_constant_per_s": {"rev-vdW-DF2": [10.4, 11.1, 11.5], "r²SCAN+rVV10": [10.2, 10.9, 11.4], "optB88-vdW": [10.4, 11.1, 11.6], "RPBE": [13.0, 13.1, 13.1], "range": [2.8, 2.2, 1.7], "range_without_RPBE": [0.2, 0.2, 0.2]}}}, "in_rev-vdW-DF2": {"apart": {"Ti(NH2)Cl3*": "Ti to 1 N and 4 Ti; Cl to 1 Ti (×3); N to 1 Ti", "Ti(HCl)(NH)Cl2*": "Ti to 1 N and 4 Ti; Cl to 1 Ti (×3); N to 1 Ti"}, "along_the_path": {"before": {"eV_against_the_top_on_the_structures_mesh": -2.74, "parting_N5–H7_Å": 1.02, "forming_Cl3–H7_Å": 4.91, "bonded": "Ti to 1 N and 4 Ti; Cl to 1 Ti (×3); N to 1 Ti"}, "top": {"eV_against_the_top_on_the_structures_mesh": 0.0, "parting_N5–H7_Å": 2.45, "forming_Cl3–H7_Å": 1.3, "bonded": "Ti to 1 N and 4 Ti; Cl to 1 Ti (×2); N to 1 Ti"}, "after": {"eV_against_the_top_on_the_structures_mesh": -0.07, "parting_N5–H7_Å": 3.61, "forming_Cl3–H7_Å": 1.3, "bonded": "Ti to 1 N and 4 Ti; Cl to 1 Ti (×2); N to 1 Ti"}}, "at_the_top": {"bonds_to_the_slab_Å": {"Ti1–N(s)": [2.0], "Ti1–Ti(s)": [2.78, 3.07, 3.09, 3.37], "Cl2–Ti(s)": [2.64], "Cl4–Ti(s)": [2.61], "N5–Ti(s)": [2.05]}, "own_bonds_Å": {"Ti1–Cl2": 2.33, "Ti1–Cl4": 2.36, "Ti1–N5": 1.81, "N5–H6": 1.02, "Cl3–H7": 1.3}, "bader_charge_e": -0.54, "bader_charges_e": {"Ti1": 1.74, "Cl2": -0.68, "Cl3": -0.3, "Cl4": -0.69, "N5": -1.26, "H6": 0.35, "H7": 0.3}, "work_function_eV": {"clean": 3.17, "with_it": 3.74}, "d_band_centre_of_the_bonded_atoms_when_clean_eV": 0.79, "largest_move_of_a_slab_atom_Å": 0.19, "wavenumbers_cm-1": "190i 36 51 70 71 83 109 133 159 175 221 245 307 329 355 384 427 593 742 2712 3401", "structure_Å": "Ti1 0.00 0.00 2.10; Cl2 -1.05 2.03 2.58; Cl3 0.59 -0.04 5.10; Cl4 -0.17 -2.31 2.55; N5 1.77 0.35 2.07; H6 2.45 0.86 2.65; H7 1.51 -0.56 4.33; Ti(s) -0.76 2.06 -0.04; Ti(s) 1.83 0.34 0.02; Ti(s) -2.47 -0.51 -0.14; Ti(s) 0.09 -2.23 -0.04; N(s) -0.32 -0.08 0.13"}}, "run_times": ["a search for a fragment's poses with the learned potential PET-MAD (103 atoms): 411 s on 16 vCPUs (AMD EPYC).", "a search for a step's saddles with the learned potential PET-MAD (103 atoms): 756 s on 16 vCPUs (Intel Xeon).", "rev-vdW-DF2 search for a saddle and its ends in our DFT code, with the learned potential PET-MAD choosing the steps (103 atoms): 707 s on 16 vCPUs (AMD EPYC).", "rev-vdW-DF2 relaxation of a slab in our DFT code (96 atoms): 72 s on 16 vCPUs (Intel Xeon).", "rev-vdW-DF2 single point on a slab in our DFT code, with a search for lower electronic states, 3 runs (96 to 103 atoms): 53 to 339 s each on 16 vCPUs (AMD EPYC, Intel Xeon).", "r²SCAN+rVV10 single point on a slab in our DFT code, with a search for lower electronic states, 2 runs (96 to 103 atoms): 141 to 446 s each on 16 vCPUs (AMD EPYC).", "optB88-vdW single point on a slab in our DFT code, with a search for lower electronic states, 2 runs (96 to 103 atoms): 53 to 79 s each on 16 vCPUs (AMD EPYC).", "RPBE single point on a slab in our DFT code, with a search for lower electronic states, 2 runs (96 to 103 atoms): 125 to 175 s each on 16 vCPUs (Intel Xeon).", "searches for saddles and their ends with a learned potential, and not DFT (103 atoms): 22 s on one shared H100.", "rev-vdW-DF2 force constants of an adsorbate by finite differences in our DFT code, 2 runs (103 atoms): 234 to 667 s each on 16 vCPUs (AMD EPYC, Intel Xeon)."]}